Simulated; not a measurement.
{"formula": "Ba2Sr2Y2Cu6O13", "space_group": "Fmm2", "property": "phonon spectrum", "method": {"name": "harmonic phonons by finite displacements in r²SCAN", "program": "The DFT code for the forces and phonopy 4.13 for the interpolation, with our own scripts for the force constants and sums", "known_error": "In our tests of r²SCAN on magnetic insulators, mostly with a U, the highest optical frequency at Γ, without any longitudinal shift, was typically 1% from the measured one and at worst 35% (17 crystals), and the entropy, which lacks the spins' part, up to 22% too low (4)."}, "notes": ["The force constants are from frozen waves at 5 distinct wavevectors, on a superlattice that is at least 10 Å across.", "The LO–TO splitting is from Born charges and ε∞ found by perturbation theory with PBEsol+U, on the crystal as relaxed in PBEsol+U, with a U of 7 eV on Cu, so the longitudinal modes and the highest frequency are less sure than the rest.", "The optical frequencies at Γ are without the shift of the longitudinal modes.", "The sums over the modes are given whether or not the crystal survives to each temperature, and leave out anharmonicity, thermal expansion and the spins' part.", "An instability between the calculated wavevectors could be missed, as could a weak one to a uniform strain.", "The Debye temperature is that of a Debye spectrum with the same mean frequency, and can lie far from the usual one, which rests on the sound waves.", "The dispersion's lines are in the reciprocal axes of the conventional cell, and run from Γ up to the wave that doubles the primitive cell. A point with * is interpolated, which is least sure for the lowest branches, and can make a real mode imaginary. At ζ = 0 the longitudinal modes have their shift for that direction.", "Wavevectors q are in the reciprocal axes of the conventional cell.", "The remaining notes are on the crystal's structure and ground state.", "r²SCAN binds monovalent Cu in oxides too weakly against divalent Cu and the metal, by about 0.1 eV for each Cu atom in our test against measurement. So it makes Cu₂O unstable against CuO and Cu, though the real one is stable.", "r²SCAN can choose the wrong magnetic order, or give one to a crystal that really has none."], "caution": "The crystal's structure or ground state is in some doubt; see the notes after the results.", "values": {"has_imaginary_modes": false, "highest_frequency_cm-1": 682, "optical_frequencies_at_gamma_cm-1": [54, 60, 63, 77, 84, 85, 96, 105, 108, 110, 111, 116, 121, 128, 128, 128, 130, 137, 141, 142, 153, 155, 155, 159, 166, 167, 169, 173, 175, 181, 186, 186, 192, 196, 204, 209, 218, 221, 245, 256, 262, 265, 267, 292, 297, 301, 314, 320, 322, 330, 335, 340, 344, 351, 358, 381, 432, 433, 445, 451, 510, 540, 556, 575, 581, 591, 595, 620, 631, 637, 644, 650], "highest_longitudinal_frequency_at_gamma_cm-1": 680, "frequencies_at_zone_boundary_cm-1": {"q = (0, 0, 1)": [24, 31, 42, 42, 60, 61, 78, 81, 86, 95, 100, 103, 109, 114, 118, 120, 126, 127, 129, 133, 138, 141, 146, 152, 157, 159, 167, 167, 169, 173, 173, 178, 179, 188, 190, 192, 196, 204, 212, 222, 234, 244, 256, 260, 264, 265, 292, 296, 303, 315, 320, 322, 330, 335, 340, 351, 358, 381, 423, 433, 434, 445, 451, 510, 540, 556, 575, 581, 592, 594, 625, 631, 637, 641, 678], "q = (0, 1, 0)": [60, 64, 74, 77, 79, 83, 88, 89, 101, 102, 108, 111, 114, 119, 122, 126, 127, 128, 129, 135, 140, 150, 153, 157, 164, 171, 178, 182, 190, 193, 193, 204, 209, 209, 216, 228, 232, 240, 257, 259, 265, 269, 270, 279, 282, 288, 298, 307, 315, 324, 326, 326, 335, 338, 344, 360, 365, 380, 385, 394, 441, 460, 512, 517, 548, 556, 558, 563, 566, 578, 588, 616, 621, 626, 634], "q = (1, 0, 0)": [60, 64, 74, 77, 84, 85, 88, 95, 97, 101, 104, 113, 113, 116, 122, 123, 128, 129, 134, 136, 137, 148, 153, 154, 166, 173, 181, 184, 189, 190, 194, 205, 205, 206, 209, 228, 230, 244, 253, 265, 269, 270, 279, 281, 286, 287, 296, 307, 309, 319, 323, 329, 329, 339, 344, 362, 371, 379, 385, 391, 441, 460, 508, 523, 547, 555, 559, 560, 567, 573, 594, 616, 623, 626, 632], "q = (1/2, 1/2, 1/2)": [67, 72, 75, 78, 86, 88, 92, 96, 99, 104, 107, 110, 115, 121, 124, 125, 126, 128, 131, 132, 142, 144, 149, 154, 157, 171, 171, 178, 180, 186, 187, 191, 194, 213, 219, 222, 225, 227, 240, 245, 249, 251, 252, 257, 271, 274, 279, 295, 298, 298, 304, 306, 314, 321, 322, 329, 364, 372, 412, 413, 468, 471, 497, 500, 510, 514, 551, 563, 564, 608, 611, 634, 637, 653, 654]}, "dispersion_cm-1": {"(ζ, 0, 0)": {"ζ = 0": [0, 0, 0, 54, 61, 63, 77, 85, 86, 96, 108, 109, 110, 111, 121, 123, 128, 128, 128, 130, 137, 142, 143, 153, 155, 155, 161, 166, 167, 173, 173, 175, 181, 186, 192, 196, 199, 204, 209, 218, 221, 245, 262, 265, 267, 278, 292, 297, 301, 314, 320, 322, 330, 335, 340, 344, 358, 380, 401, 432, 433, 445, 451, 510, 540, 556, 575, 581, 591, 595, 620, 631, 644, 650, 680], "ζ = 1/2*": [49, 56, 67, 79, 85, 87, 95, 97, 99, 103, 105, 107, 111, 115, 121, 126, 128, 139, 139, 143, 146, 149, 149, 153, 158, 158, 167, 171, 172, 178, 178, 194, 194, 204, 216, 218, 230, 235, 239, 239, 245, 252, 253, 264, 274, 281, 288, 294, 301, 304, 316, 317, 319, 320, 321, 350, 355, 393, 398, 414, 447, 452, 464, 488, 541, 560, 562, 567, 571, 599, 603, 634, 635, 648, 649], "ζ = 1": [60, 64, 74, 77, 84, 85, 88, 95, 97, 101, 104, 113, 113, 116, 122, 123, 128, 129, 134, 136, 137, 148, 153, 154, 166, 173, 181, 184, 189, 190, 194, 205, 205, 206, 209, 228, 230, 244, 253, 265, 269, 270, 279, 281, 286, 287, 296, 307, 309, 319, 323, 329, 329, 339, 344, 362, 371, 379, 385, 391, 441, 460, 508, 523, 547, 555, 559, 560, 567, 573, 594, 616, 623, 626, 632]}, "(0, ζ, 0)": {"ζ = 0": [0, 0, 0, 54, 60, 63, 77, 84, 85, 96, 105, 108, 111, 116, 117, 121, 128, 128, 130, 132, 137, 141, 143, 153, 155, 155, 159, 166, 167, 169, 175, 181, 186, 186, 189, 192, 196, 205, 209, 218, 221, 245, 256, 262, 267, 276, 292, 297, 301, 314, 320, 322, 335, 340, 344, 351, 356, 371, 381, 432, 433, 445, 451, 510, 546, 556, 575, 591, 595, 617, 620, 631, 637, 644, 650], "ζ = 1/2*": [45, 58, 65, 77, 81, 81, 91, 97, 101, 106, 107, 109, 110, 111, 122, 128, 128, 137, 139, 144, 144, 147, 148, 153, 156, 163, 164, 170, 177, 180, 181, 191, 198, 199, 212, 213, 225, 229, 234, 242, 244, 246, 262, 262, 263, 274, 287, 300, 304, 310, 318, 324, 324, 334, 339, 342, 373, 376, 382, 423, 425, 489, 490, 493, 543, 552, 556, 567, 586, 599, 615, 624, 632, 635, 643], "ζ = 1": [60, 64, 74, 77, 79, 83, 88, 89, 101, 102, 108, 111, 114, 119, 122, 126, 127, 128, 129, 135, 140, 150, 153, 157, 164, 171, 178, 182, 190, 193, 193, 204, 209, 209, 216, 228, 232, 240, 257, 259, 265, 269, 270, 279, 282, 288, 298, 307, 315, 324, 326, 326, 335, 338, 344, 360, 365, 380, 385, 394, 441, 460, 512, 517, 548, 556, 558, 563, 566, 578, 588, 616, 621, 626, 634]}, "(0, 0, ζ)": {"ζ = 0": [0, 0, 0, 54, 60, 63, 77, 84, 85, 96, 105, 110, 111, 113, 116, 121, 128, 128, 129, 132, 137, 141, 145, 153, 155, 159, 165, 167, 169, 173, 174, 181, 181, 186, 186, 193, 196, 204, 215, 221, 223, 245, 256, 262, 265, 267, 292, 297, 301, 314, 320, 322, 330, 335, 340, 351, 358, 381, 432, 433, 443, 445, 451, 510, 540, 556, 575, 581, 593, 595, 620, 631, 637, 644, 674], "ζ = 1/2*": [15, 18, 35, 48, 54, 61, 80, 82, 91, 98, 100, 105, 109, 113, 117, 121, 127, 127, 129, 133, 137, 141, 146, 153, 156, 159, 166, 167, 169, 173, 173, 180, 181, 185, 187, 192, 196, 204, 214, 222, 227, 244, 256, 263, 264, 265, 292, 297, 302, 314, 319, 322, 330, 335, 340, 351, 358, 381, 427, 433, 439, 445, 451, 510, 540, 556, 575, 581, 593, 594, 622, 631, 637, 643, 676], "ζ = 1": [24, 31, 42, 42, 60, 61, 78, 81, 86, 95, 100, 103, 109, 114, 118, 120, 126, 127, 129, 133, 138, 141, 146, 152, 157, 159, 167, 167, 169, 173, 173, 178, 179, 188, 190, 192, 196, 204, 212, 222, 234, 244, 256, 260, 264, 265, 292, 296, 303, 315, 320, 322, 330, 335, 340, 351, 358, 381, 423, 433, 434, 445, 451, 510, 540, 556, 575, 581, 592, 594, 625, 631, 637, 641, 678]}}, "density_of_states": {"bin_width_cm-1": 40, "percent_of_modes": [0, 5, 13, 15, 10, 8, 9, 8, 6, 3, 2, 3, 2, 4, 4, 5, 2, 0]}, "mean_frequency_cm-1": 273, "mean_frequency_by_element_cm-1": {"Ba": 103, "Sr": 117, "Y": 172, "Cu": 219, "O": 364}, "debye_temperature_of_the_mean_frequency_K": 524, "widest_gap_cm-1": 0, "zero_point_energy_meV_per_atom": 50.8, "vibrational_free_energy_meV_per_atom": {"50 K": 50, "100 K": 48, "200 K": 35, "298 K": 13, "600 K": -93, "1000 K": -292}, "vibrational_entropy_J_per_K_mol_atoms": {"50 K": 2.1, "100 K": 7.4, "200 K": 17.5, "298 K": 25.3, "600 K": 41.2, "1000 K": 53.5}, "isochoric_heat_capacity_J_per_K_mol_atoms": {"50 K": 4.6, "100 K": 11.1, "200 K": 18.0, "298 K": 21.0, "600 K": 23.8, "1000 K": 24.5}, "isochoric_specific_heat_at_298_K_J_per_g_K": 0.432, "mean_on_site_force_constant_N_per_m": {"Ba": 99, "Sr": 82, "Y": 175, "Cu": 245, "O": 150}, "rms_displacement_along_one_axis_at_298_K_Å": {"Ba": 0.085, "Sr": 0.097, "Y": 0.071, "Cu": 0.079, "O": 0.099}, "rms_displacement_along_one_axis_at_0_K_Å": {"Ba": 0.037, "Sr": 0.044, "Y": 0.036, "Cu": 0.04, "O": 0.062}, "rms_displacement_by_axis_at_298_K_Å": {"Ba": {"a": 0.083, "b": 0.084, "c": 0.089}, "Sr": {"a": 0.098, "b": 0.106, "c": 0.087}, "Y": {"a": 0.066, "b": 0.069, "c": 0.077}, "Cu": {"a": 0.074, "b": 0.07, "c": 0.091}, "O": {"a": 0.1, "b": 0.093, "c": 0.104}}}, "structure": {"cell": {"a": 7.591, "b": 7.736, "c": 23.2}, "sites": [["Ba", "8d", 0.2429, 0, 0], ["Sr", "8d", 0.2438, 0, 0.193], ["Y", "8d", 0.2498, 0, 0.8425], ["Cu", "8c", 0, 0.2418, 0.0984], ["Cu", "8c", 0, 0.2483, 0.7717], ["Cu", "8c", 0, 0.249, 0.4116], ["O", "4a", 0, 0, 0.1063], ["O", "4a", 0, 0, 0.2771], ["O", "4a", 0, 0, 0.4032], ["O", "4a", 0, 0, 0.7827], ["O", "4a", 0, 0, 0.9062], ["O", "8b", 0.25, 0.25, 0.2803], ["O", "8b", 0.25, 0.25, 0.404], ["O", "8c", 0, 0.2181, 0.6747], ["O", "8c", 0, 0.2326, 0.5209]], "relaxed_in": "r²SCAN", "starting_structure": "a calculated one from the Materials Project"}, "ground_state": {"method": "r²SCAN", "program": "dft", "energy_above_hull_meV_per_atom": 27, "magnetic_order": "antiferromagnetic"}, "notes_on_the_results": {"notes": ["The zone's boundary is listed only where a wave doubles the cell. The softest mode there has 26% of its kinetic energy on Cu, 25% on Ba, 20% on Y, 19% on O and 11% on Sr, and moves the atoms mostly along a.", "The spectrum has no gap wider than 6 cm⁻¹.", "The forces are those of its calculated antiferromagnetic order at 0 K.", "The remaining notes are on the crystal's structure and ground state.", "Without a U, the gap in r²SCAN of a compound with moments on an open d shell can be several times too narrow."]}, "run_times": {"this_property": ["r²SCAN single point, 195 runs (spin-polarised): from 65 s (25 atoms, 192 k-points) to 16 min (50 atoms, 96 k-points) on 16 vCPUs, summing to 19 h.", "PBEsol+U single point, 2 runs (25 atoms, 25 k-points, spin-polarised): 37 to 46 s each on 4 vCPUs (Intel Xeon).", "PBEsol+U single point, 2 runs (25 atoms, spin-polarised): 35 s (200 k-points) and 52 s (135 k-points) on 16 vCPUs.", "PBEsol+U search for the lowest filling of the orbitals (25 atoms, 9 k-points, spin-polarised, light settings): 47 s on 4 vCPUs (Intel Xeon).", "PBEsol+U relaxation (25 atoms, 64 k-points, spin-polarised, 7 steps): 1.7 min on 16 vCPUs (Intel Xeon).", "PBEsol+U single point with band energies, 2 runs (25 atoms, 135 k-points, spin-polarised): 33 s (bands at 28 k-points) and 2.6 min (bands at 115 k-points) on 16 vCPUs.", "PBEsol+U DFPT permittivity and Born charges with their ground state (25 atoms, 135 k-points, further k-points of its own for the field's response, spin-polarised): 11 min on 16 vCPUs (Intel Xeon).", "phonopy, phonon spectrum and thermal properties from given force constants (25 atoms): 6 s on 4 vCPUs (AMD EPYC).", "phonopy, phonon density of states from given force constants (25 atoms): 3 s on 4 vCPUs (AMD EPYC).", "phonopy, phonon dispersion from given force constants (25 atoms): 2 s on 4 vCPUs (AMD EPYC).", "Together these used 302 vCPU-hours."]}}